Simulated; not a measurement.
{"formula": "ZrPt9Zn2", "space_group": "P4/mmm", "property": "plasma frequency and Fermi velocity", "method": {"name": "r²SCAN", "program": "The DFT code and BoltzTraP2 26.3.1", "known_error": "In our tests on 28 metals, its plasma frequencies missed the measured ones by 13% in the median and were mostly too high, most of all in the magnets Fe and FeSn, at 1.7 and 2.6 times the measured."}, "notes": ["BoltzTraP2 interpolated the bands from 1800 irreducible k-points. The sums over the Fermi surface are at 300 K, without spin–orbit coupling. The plasma frequency is Drude's, unscreened. All electrons are taken to have one mean free path λ, which isn't calculated. Correlations that make electrons heavier are left out."], "values": {"plasma_frequency_eV": 4.49, "rms_fermi_velocity_1e5_m_per_s": 4.11, "resistivity_times_mean_free_path_1e-16_ohm_m2": 10.8, "lowest_plasma_frequency_eV": 3.34, "highest_plasma_frequency_eV": 4.97, "resistivity_times_mean_free_path_along_best_axis_1e-16_ohm_m2": 8.82, "resistivity_times_mean_free_path_along_worst_axis_1e-16_ohm_m2": 19.4}, "structure": {"cell": {"a": 3.951, "c": 11.729}, "sites": [["Zr", "1a", 0, 0, 0], ["Pt", "1c", 0.5, 0.5, 0], ["Pt", "2e", 0, 0.5, 0.5], ["Pt", "2h", 0.5, 0.5, 0.3362], ["Pt", "4i", 0, 0.5, 0.1723], ["Zn", "2g", 0, 0, 0.3411]], "relaxed_in": "r²SCAN", "starting_structure": "a calculated one from the Alexandria database"}, "ground_state": {"method": "r²SCAN", "program": "dft", "energy_above_hull_meV_per_atom": 6, "magnetic_order": "none"}, "notes_on_the_results": {"notes": ["The plasma frequency is 4.97 eV in the ab plane and 3.34 along c, with a root mean square of 4.49. On their own k-mesh, these sums have 0.70 states per eV and atom at the Fermi level.", "The resistivity times λ is 8.82 × 10⁻¹⁶ Ω m² in the ab plane and 19.4 along c, with a harmonic mean of 10.8."]}, "run_times": {"this_property": ["r²SCAN single point with band energies (12 atoms, 256 k-points, bands at 56 k-points): 25 s on 4 vCPUs (AMD EPYC).", "r²SCAN single point with band energies, 9 runs (12 atoms, 256 k-points): from 10 s (bands at 300 k-points) to 43 s (bands at 900 k-points) on 16 vCPUs (AMD EPYC), summing to 3.7 min.", "BoltzTraP2, band interpolation and Boltzmann transport, 5 runs (12 atoms, 11 bands): from 5 s (56 irreducible k-points) to 30 s (1,800 irreducible k-points) on 4 vCPUs (AMD EPYC), summing to 56 s.", "Together these used 65 vCPU-minutes."]}}